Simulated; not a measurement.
{"material": "amorphous SiO₂/largely crystalline HfO₂ with an oxide layer of 50% Ca and 50% V", "family": "dipole layers between amorphous silica and largely crystalline hafnia", "design": {"dopant": "V", "codopant": "Ca", "share": 50}, "added_cations_1e14_per_cm2": {"Ca": 3.63, "V": 3.63}, "method": "Learned potentials made this structure. NEP89 quenched the two films, and PET-MAD relaxed them, and then, with every mass set to 25 u, melted the middle of the stack at 5000 K, held it at 3200 K for 4.5 ps, cooled it to 1400 K in 9 ps and then to 100 K, and relaxed it. r²SCAN at 500 eV (PAW, Γ point, dipole correction) then relaxed it for up to 12 steps, towards 0.12 eV/Å. Atoms tagged 0 stayed where the potentials put them, and those tagged 2 moved as one body. The undoped stacks' and crystalline oxides' values were calculated beforehand in the DFT code, with the same PAW files. A threshold shift is the vacuum step of a blank, which is the same stack with a layer of HfO₂, less this stack's.", "check_against_measurements": "This method missed its check: for six elements, differences between mean shifts were 0.32 V off, where 0.25 was allowed and predicting no change gives 0.44. That supports a large change's direction, and not its size. The other quantities are unchecked. No measured shift was compared for Ca. No measured shift was compared for V.", "limits": "There is no silicon channel, gate metal or fixed charge, and the layer was put at the interface by hand. The potentials have no explicit long-range electrostatics. PET-MAD's energies favour large dipoles more than r²SCAN's do, so it probably exaggerates differences between layers. The slab's free faces can set its gap. The melt's height is fixed by an assumed volume for each oxide, which the added thickness mostly repeats.", "note": "This is one small glass. Its step scatters from glass to glass by 0.6 to 1.2 V, depending on the layer, so only the mean of many is a prediction. A state's shares are as the DFT code divides it among the atoms, and another division would give other shares.", "zero_of_the_shifts": "The blank only adds HfO₂ to HfO₂, which should shift nothing, yet its vacuum step lies 0.26 ± 0.05 V from that of the stack with no layer, for an unknown cause. So the zero of these shifts is unsure by about that much, and those from the blank were mostly more negative than the measured ones.", "threshold_shift_of_all_cells_V": {"mean": -0.454, "standard_error": 0.074, "cells": 126, "mean_from_the_stack_with_no_layer": -0.197}, "r2SCAN": {"vacuum_step_hafnia_less_silica_eV": -0.074, "slab_gap_eV": 1.343, "highest_filled_state_shares": {"O": 0.95, "Si": 0.0, "Hf": 0.04, "V": 0.0, "Ca": 0.0}, "lowest_empty_state_shares": {"O": 0.24, "Si": 0.02, "Hf": 0.0, "V": 0.74, "Ca": 0.0}, "threshold_shift_V": -1.34, "largest_force_left_eV_per_angstrom": 0.264, "dopants": {"Ca": {"effective_coordination_number": 5.12, "oxygen_bond_angstrom": 2.369, "share_of_its_oxygens_on_Si": 0.45, "share_of_its_oxygens_on_Hf": 0.45}, "V": {"effective_coordination_number": 3.81, "oxygen_bond_angstrom": 1.711, "share_of_its_oxygens_on_Si": 0.44, "share_of_its_oxygens_on_Hf": 0.12}}, "Si_O_Si_bridges": 42, "oxygens_on_one_Si": 12, "O_O_bonds": 0}, "structure_from_the_learned_potentials": {"cell_angstrom": [10.5, 10.5, 29.0], "elements": "O O O O O Si Si O Si Si Si O Si Si O O O Si O Si Si O O Si Si Si O O O O O Si O O O O O O O O Si O O O Si O O O O O O O O Si O O O Si Si O Si Si Si O Si O Si O O O O O Hf O O O Hf O Hf O O O O O O O Hf O O O Hf Hf O O O O Hf O O O O O O Hf Hf O Hf O Hf O O Hf O O Hf Hf O O Hf O Hf O Hf O Hf O Hf O O Hf O Hf O O Hf O O O O O O O Hf Hf O V O O V O O O O V O O Ca O Ca Ca O O Ca O V O", "tags": "1010110000001111001011010011000100110011101000010101110010110100101101102112222212121122122122212121111111122221112221122112111222121212212112111111111111111111111111", "positions_angstrom": [[0.891, 10.134, 10.739], [6.463, 9.793, 5.21], [6.064, 4.14, 14.457], [7.145, 3.904, 5.591], [7.424, 3.708, 11.801], [9.177, 0.831, 8.887], [5.062, 9.721, 6.048], [4.737, 3.018, 6.134], [2.286, 0.317, 6.128], [1.471, 7.931, 7.396], [6.609, 5.971, 8.483], [3.157, 4.156, 7.864], [0.318, 5.892, 15.219], [7.82, 7.5, 12.899], [1.282, 8.065, 9.026], [1.007, 6.382, 16.587], [5.326, 6.929, 8.108], [5.747, 4.28, 6.326], [9.292, 5.397, 15.546], [3.699, 2.698, 7.324], [1.84, 8.892, 10.315], [4.599, 3.692, 10.726], [3.79, 0.089, 5.492], [3.68, 4.937, 11.453], [8.681, 3.822, 6.159], [6.807, 9.943, 8.477], [9.114, 10.037, 9.865], [4.484, 9.123, 12.014], [4.597, 8.189, 5.938], [6.177, 4.528, 7.876], [0.676, 4.201, 8.503], [4.002, 2.331, 10.058], [8.748, 3.639, 7.778], [8.982, 10.395, 5.271], [8.299, 2.701, 14.568], [6.934, 5.773, 10.059], [1.889, 9.407, 6.839], [8.011, 6.479, 7.762], [9.607, 2.19, 9.681], [7.515, 0.94, 8.692], [2.146, 4.093, 9.164], [4.516, 2.015, 8.542], [7.33, 7.604, 14.457], [9.978, 0.842, 7.487], [9.97, 1.032, 5.871], [5.452, 10.163, 7.587], [8.366, 7.775, 5.448], [2.399, 2.61, 9.877], [2.732, 6.909, 7.144], [1.943, 8.057, 11.749], [0.962, 0.732, 5.263], [9.575, 7.505, 18.186], [4.588, 1.022, 10.866], [4.961, 7.599, 12.38], [9.45, 2.54, 5.512], [2.49, 1.681, 7.001], [8.382, 6.047, 12.385], [7.912, 9.303, 5.789], [4.604, 9.89, 10.606], [6.114, 9.614, 9.938], [9.066, 6.73, 6.503], [7.977, 5.098, 11.129], [4.341, 6.862, 6.799], [4.889, 5.607, 5.894], [5.839, 7.624, 15.263], [9.337, 5.275, 5.821], [9.725, 3.706, 9.058], [5.535, 8.993, 16.075], [0.046, 7.358, 6.833], [2.479, 5.161, 10.317], [9.276, 4.707, 10.235], [7.828, 9.237, 7.423], [9.723, 9.41, 22.25], [9.457, 5.824, 20.147], [6.187, 1.744, 13.142], [0.336, 0.66, 21.971], [7.054, 7.659, 23.341], [5.903, 2.409, 23.78], [4.464, 2.408, 22.261], [3.095, 9.401, 23.723], [9.411, 9.423, 20.111], [0.651, 5.91, 23.786], [2.896, 2.868, 15.93], [5.904, 5.913, 23.78], [4.416, 4.181, 18.13], [9.51, 2.462, 20.137], [7.055, 4.16, 23.346], [3.094, 5.904, 23.734], [4.299, 9.481, 20.057], [0.336, 4.158, 21.974], [9.72, 2.41, 22.253], [2.992, 7.738, 19.736], [3.058, 0.658, 21.775], [5.583, 4.158, 21.964], [3.095, 2.4, 23.739], [0.39, 7.087, 14.103], [9.722, 5.91, 22.249], [6.938, 5.739, 19.601], [0.651, 2.407, 23.79], [6.998, 3.668, 17.565], [4.2, 0.669, 17.933], [4.25, 2.393, 20.03], [4.174, 7.678, 18.141], [8.576, 3.721, 16.258], [8.095, 4.107, 19.683], [0.389, 9.74, 13.184], [0.222, 5.83, 18.394], [5.585, 7.656, 21.955], [4.466, 5.906, 22.26], [3.061, 7.646, 21.775], [8.342, 2.413, 23.718], [8.167, 7.67, 19.605], [5.537, 6.277, 16.161], [6.513, 7.709, 12.006], [1.803, 7.655, 23.36], [1.802, 4.155, 23.366], [8.311, 4.16, 21.761], [6.915, 2.43, 19.902], [5.448, 6.06, 18.234], [8.311, 0.664, 21.761], [7.052, 0.66, 23.344], [9.439, 4.174, 18.141], [2.84, 0.59, 19.508], [8.342, 9.41, 23.711], [2.939, 4.135, 19.606], [1.737, 6.167, 19.62], [8.101, 0.615, 19.631], [3.059, 4.147, 21.782], [0.652, 9.407, 23.787], [4.468, 9.406, 22.252], [1.471, 4.1, 18.235], [1.804, 0.656, 23.362], [2.427, 8.966, 14.573], [0.339, 7.66, 21.966], [5.556, 2.346, 18.421], [5.903, 9.41, 23.774], [8.343, 5.913, 23.713], [1.798, 9.293, 19.484], [8.313, 7.657, 21.759], [6.681, 0.674, 18.033], [4.238, 5.891, 20.094], [5.581, 0.66, 21.959], [0.327, 2.341, 18.467], [5.606, 9.389, 18.212], [6.765, 7.676, 18.085], [1.358, 2.933, 15.24], [4.39, 6.42, 11.447], [3.348, 4.528, 12.921], [9.784, 9.99, 11.657], [1.571, 0.811, 17.802], [1.77, 2.297, 19.925], [6.956, 9.402, 19.784], [8.84, 8.626, 12.292], [6.976, 3.128, 13.538], [3.303, 9.44, 9.776], [9.379, 0.885, 18.134], [3.958, 4.875, 14.962], [9.078, 0.86, 12.118], [7.095, 1.493, 11.069], [3.016, 0.459, 15.889], [1.385, 1.604, 14.315], [1.146, 4.605, 14.601], [0.079, 9.508, 18.096], [10.446, 2.758, 16.341], [1.374, 8.417, 13.443], [4.776, 7.329, 13.977]]}, "structure_after_r2SCAN": {"cell_angstrom": [10.5, 10.5, 29.0], "elements": "O O O O O Si Si O Si Si Si O Si Si O O O Si O Si Si O O Si Si Si O O O O O Si O O O O O O O O Si O O O Si O O O O O O O O Si O O O Si Si O Si Si Si O Si O Si O O O O O Hf O O O Hf O Hf O O O O O O O Hf O O O Hf Hf O O O O Hf O O O O O O Hf Hf O Hf O Hf O O Hf O O Hf Hf O O Hf O Hf O Hf O Hf O Hf O O Hf O Hf O O Hf O O O O O O O Hf Hf O V O O V O O O O V O O Ca O Ca Ca O O Ca O V O", "tags": "1010110000001111001011010011000100110011101000010101110010110100101101102112222212121122122122212121111111122221112221122112111222121212212112111111111111111111111111", "positions_angstrom": [[0.987, 10.2, 10.636], [6.463, 9.793, 5.21], [6.125, 3.89, 14.373], [7.145, 3.904, 5.591], [7.38, 3.53, 11.664], [9.181, 0.826, 8.878], [5.062, 9.721, 6.048], [4.737, 3.018, 6.134], [2.286, 0.317, 6.128], [1.471, 7.931, 7.396], [6.609, 5.971, 8.483], [3.157, 4.156, 7.864], [0.836, 5.617, 14.568], [8.097, 7.44, 12.584], [1.309, 8.08, 9.013], [1.966, 5.797, 15.72], [5.326, 6.929, 8.108], [5.747, 4.28, 6.326], [9.877, 5.351, 15.246], [3.699, 2.698, 7.324], [1.938, 8.954, 10.218], [4.614, 3.734, 10.727], [3.79, 0.089, 5.492], [3.774, 5.038, 11.425], [8.681, 3.822, 6.159], [6.807, 9.943, 8.477], [9.139, 10.042, 9.843], [4.632, 9.141, 11.949], [4.597, 8.189, 5.938], [6.177, 4.528, 7.876], [0.676, 4.201, 8.503], [4.027, 2.374, 10.065], [8.748, 3.639, 7.778], [8.982, 10.395, 5.271], [8.56, 2.679, 14.209], [6.924, 5.7, 10.036], [1.889, 9.407, 6.839], [8.011, 6.479, 7.762], [9.642, 2.166, 9.675], [7.524, 0.941, 8.669], [2.155, 4.122, 9.177], [4.516, 2.015, 8.542], [7.816, 7.712, 14.138], [9.978, 0.842, 7.487], [9.97, 1.032, 5.871], [5.452, 10.163, 7.587], [8.366, 7.775, 5.448], [2.42, 2.645, 9.888], [2.732, 6.909, 7.144], [2.164, 8.159, 11.625], [0.962, 0.732, 5.263], [10.75, 7.352, 17.517], [4.607, 1.059, 10.87], [5.233, 7.631, 12.196], [9.45, 2.54, 5.512], [2.49, 1.681, 7.001], [8.352, 5.87, 12.3], [7.912, 9.303, 5.789], [4.634, 9.948, 10.567], [6.147, 9.66, 9.933], [9.066, 6.73, 6.503], [7.945, 4.937, 11.053], [4.341, 6.862, 6.799], [4.889, 5.607, 5.894], [6.372, 7.615, 14.943], [9.337, 5.275, 5.821], [9.742, 3.671, 9.041], [6.105, 9.024, 15.681], [0.046, 7.358, 6.833], [2.527, 5.205, 10.315], [9.283, 4.664, 10.2], [7.828, 9.237, 7.423], [10.884, 9.275, 21.648], [10.638, 5.67, 19.504], [6.308, 1.491, 13.17], [1.497, 0.525, 21.369], [8.216, 7.525, 22.739], [7.064, 2.275, 23.178], [5.625, 2.273, 21.659], [4.256, 9.266, 23.121], [10.561, 9.273, 19.471], [1.812, 5.775, 23.184], [3.462, 2.687, 14.99], [7.065, 5.778, 23.178], [5.456, 4.045, 17.521], [10.653, 2.318, 19.524], [8.217, 4.026, 22.744], [4.255, 5.77, 23.132], [5.4, 9.39, 19.481], [1.498, 4.023, 21.372], [10.882, 2.275, 21.651], [4.025, 7.62, 19.177], [4.219, 0.523, 21.173], [6.745, 4.023, 21.363], [4.256, 2.266, 23.137], [0.763, 7.0, 13.704], [10.883, 5.775, 21.647], [8.118, 5.644, 19.035], [1.813, 2.272, 23.188], [8.063, 3.594, 17.105], [5.291, 0.641, 17.398], [5.361, 2.293, 19.474], [5.28, 7.55, 17.69], [9.539, 3.493, 15.735], [9.235, 3.958, 19.112], [0.519, 9.7, 13.149], [1.296, 5.632, 17.73], [6.746, 7.521, 21.353], [5.628, 5.771, 21.658], [4.222, 7.511, 21.173], [9.504, 2.279, 23.116], [9.322, 7.551, 18.971], [6.244, 6.209, 15.737], [6.773, 7.831, 11.754], [2.965, 7.52, 22.758], [2.963, 4.02, 22.764], [9.472, 4.025, 21.159], [8.046, 2.294, 19.361], [6.55, 5.927, 17.761], [9.472, 0.529, 21.159], [8.213, 0.526, 22.742], [10.564, 3.96, 17.538], [3.931, 0.489, 18.944], [9.504, 9.276, 23.109], [4.026, 3.997, 19.011], [2.868, 6.021, 18.88], [9.241, 0.474, 19.049], [4.22, 4.013, 21.18], [1.814, 9.273, 23.186], [5.629, 9.271, 21.65], [2.612, 3.932, 17.558], [2.965, 0.521, 22.76], [2.719, 8.975, 14.434], [1.5, 7.526, 21.364], [6.665, 2.228, 17.904], [7.065, 9.275, 23.172], [9.504, 5.779, 23.111], [2.899, 9.195, 18.868], [9.474, 7.523, 21.157], [7.774, 0.546, 17.501], [5.355, 5.727, 19.516], [6.743, 0.525, 21.357], [1.434, 2.195, 17.807], [6.66, 9.291, 17.755], [7.842, 7.583, 17.476], [1.954, 2.767, 14.226], [4.568, 6.48, 11.288], [3.531, 4.76, 12.945], [9.961, 9.915, 11.597], [2.691, 0.694, 17.188], [2.862, 2.184, 19.311], [8.094, 9.252, 19.241], [9.271, 8.322, 11.891], [7.048, 2.959, 13.435], [3.382, 9.511, 9.669], [10.483, 0.739, 17.527], [4.247, 4.946, 15.083], [9.086, 0.636, 12.18], [7.185, 1.23, 11.092], [4.136, 0.42, 15.379], [1.933, 1.564, 13.166], [1.063, 4.271, 13.667], [1.213, 9.394, 17.398], [11.308, 2.437, 15.609], [1.635, 8.456, 13.313], [5.19, 7.34, 13.78]]}, "run_times": ["melt and quench of 2 cells with the learned potential PET-MAD, 64 runs (166 atoms): 2,355 to 5,177 s each on 4 vCPUs (AMD EPYC, Intel Xeon).", "r²SCAN relaxation, 128 runs (166 atoms): 123 to 894 s each on 16 vCPUs (AMD EPYC, Intel Xeon).", "HSE06 single point, 4 runs (166 atoms): 862 to 1,132 s each on 16 vCPUs (Intel Xeon)."]}